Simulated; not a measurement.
{"formula": "Sc2HfSe4", "space_group": "Cmmm", "property": "Bader charges", "method": {"name": "r²SCAN, with Bader's analysis of the density", "program": "our DFT code", "known_error": "In our tests on over 100 crystals, our DFT code's and VASP's mean charges of an element differed by 0.01 e in the median, and by about 0.3 e at most, in perchlorates, where our DFT code's match a calculation with all the electrons."}, "notes": ["Sites are numbered by element in the order of the structure's list, and are given only where an element's atoms differ by 0.05 e or more.", "A Bader charge is not an oxidation state: in a salt it's usually smaller, and in an alloy it also counts how the atoms share the space.", "Our own script averages the atoms' charges, and gives any maximum of the density on a bond between two like atoms of a non-metal or metalloid to those atoms.", "Electrons between the atoms, as in an electride, count as an atom's unless the density has a maximum there.", "The values leave out spin–orbit coupling."], "structure": {"cell": {"a": 7.746, "b": 10.721, "c": 3.791}, "sites": [["Sc", "4e", 0.25, 0.25, 0], ["Hf", "2c", 0.5, 0, 0.5], ["Se", "4g", 0.2514, 0, 0], ["Se", "4j", 0, 0.2452, 0.5]], "relaxed_in": "r²SCAN", "starting_structure": "a calculated one, made by putting other elements into a structure from the Materials Project or the Crystallography Open Database and relaxing it with the learned potential PET-OMat"}, "values": {"mean_charges_e": {"Sc": 1.67, "Hf": 1.91, "Se": -1.31}, "charges_of_unlike_sites_e": {"Se1": -1.25, "Se2": -1.37}, "mean_basin_volumes_Å3": {"Sc": 11.1, "Hf": 13.9, "Se": 30.3}}, "ground_state": {"method": "r²SCAN", "program": "our DFT code", "energy_above_hull_meV_per_atom": 20, "magnetic_order": "none"}, "run_times": {"this_property": ["Our DFT code, r²SCAN single point with Bader charges (7 atoms, 600 k-points): 30 s on 4 vCPUs (AMD EPYC)."]}}